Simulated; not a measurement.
{"series": "Adatoms at an A step (with a square microfacet) of Ir(111)", "what_changes": "the adatom", "about": "These values are gathered from the members' own records, and the series may have further members that aren't given here. A pair of members is compared in the methods that have both. The methods disagree on it if two put it in opposite orders, each by more than any stated margin, and it's otherwise too close to tell if one is within that margin. Signs are counted likewise. A percentage is null where the mean size is within the margin. Agreement between methods doesn't show that they're right.", "quantities": [{"quantity": "barrier for hopping along the step's foot, in eV", "methods_and_checks": ["Plane-wave PAW in the DFT code. Sites and paths were searched on a learned potential that was corrected to each member's first method, and were converged in every semilocal one, while any hybrid's values are single points. The steps lie only four to six rows apart, and wider terraces weren't tried. That, the slab's thinness and its k-mesh can each move a small value by a large part of itself. A barrier for hopping is the highest saddle on the lowest route that was found from the adatom's lowest site to a copy of it, less that site's energy. Against 5 measured barriers along steps, r²SCAN+rVV10's median error is 35% (0.27 eV), and against 10 measured Ehrlich–Schwoebel barriers it is 0.15 eV (120% of their mean size), with 0.68 eV the worst. PBEsol's are 39% and 136%, and RPBE's 30% and 98%. Always guessing the median measured value would err by 18% and 0.05 eV (44%), so both miss our marks. It was noticed afterwards that one measured descent probably counts from a trap at the step's brink. Counted so, r²SCAN+rVV10's median error falls to 0.10 eV (85%), which still misses. Real steps have kinks, at which descent can be easier."], "members": [{"member": "Mg", "r²SCAN+rVV10": 0.44, "PBEsol": 0.42, "RPBE": 0.411}, {"member": "Al", "r²SCAN+rVV10": 0.858, "PBEsol": 0.83, "RPBE": 0.794}, {"member": "Ti", "r²SCAN+rVV10": 0.722, "PBEsol": 0.726, "RPBE": 0.69}, {"member": "Cr", "r²SCAN+rVV10": 0.594, "PBEsol": 0.764, "RPBE": 0.628}, {"member": "Mn", "r²SCAN+rVV10": 0.576, "PBEsol": 0.668, "RPBE": 0.567}, {"member": "Fe", "r²SCAN+rVV10": 0.781, "PBEsol": 0.881, "RPBE": 0.76}, {"member": "Co", "r²SCAN+rVV10": 0.808, "PBEsol": 0.983, "RPBE": 0.837}, {"member": "Ni", "note": "Its own record lists a doubt.", "r²SCAN+rVV10": 0.814, "PBEsol": 0.876, "RPBE": 0.753}, {"member": "Cu", "r²SCAN+rVV10": 0.666, "PBEsol": 0.678, "RPBE": 0.559}, {"member": "Zn", "r²SCAN+rVV10": 0.647, "PBEsol": 0.632, "RPBE": 0.53}, {"member": "Zr", "r²SCAN+rVV10": 0.595, "PBEsol": 0.61, "RPBE": 0.588}, {"member": "Nb", "r²SCAN+rVV10": 0.95, "PBEsol": 0.959, "RPBE": 0.916}, {"member": "Mo", "r²SCAN+rVV10": 1.258, "PBEsol": 1.248, "RPBE": 1.179}, {"member": "Ru", "note": "Its own record lists a doubt.", "r²SCAN+rVV10": 1.001, "PBEsol": 1.216, "RPBE": 1.041}, {"member": "Rh", "r²SCAN+rVV10": 0.983, "PBEsol": 1.021, "RPBE": 0.899}, {"member": "Pd", "r²SCAN+rVV10": 0.658, "PBEsol": 0.705, "RPBE": 0.577}, {"member": "Ag", "r²SCAN+rVV10": 0.375, "PBEsol": 0.417, "RPBE": 0.301}, {"member": "In", "r²SCAN+rVV10": 0.524, "PBEsol": 0.515, "RPBE": 0.421}, {"member": "Sn", "r²SCAN+rVV10": 0.614, "PBEsol": 0.604, "RPBE": 0.53}, {"member": "Sb", "r²SCAN+rVV10": 0.745, "PBEsol": 0.728, "RPBE": 0.679}, {"member": "Hf", "r²SCAN+rVV10": 0.676, "PBEsol": 0.672, "RPBE": 0.647}, {"member": "Ta", "r²SCAN+rVV10": 1.022, "PBEsol": 1.014, "RPBE": 0.974}, {"member": "W", "r²SCAN+rVV10": 1.329, "PBEsol": 1.315, "RPBE": 1.251}, {"member": "Ir", "r²SCAN+rVV10": 1.234, "PBEsol": 1.255, "RPBE": 1.137}, {"member": "Pt", "r²SCAN+rVV10": 0.872, "PBEsol": 0.912, "RPBE": 0.784}, {"member": "Au", "r²SCAN+rVV10": 0.514, "PBEsol": 0.557, "RPBE": 0.423}, {"member": "Bi", "r²SCAN+rVV10": 0.603, "PBEsol": 0.596, "RPBE": 0.554}], "agreement": {"margin": 0.02, "all methods": {"on_each_member's_sign": {"agree": 27, "disagree": 0}, "on_each_pair's_order": {"agree": 302, "disagree": 20, "too_close_to_tell": 29}}, "PBEsol against r²SCAN+rVV10": {"on_each_member's_sign": {"agree": 27, "disagree": 0}, "on_each_pair's_order": {"agree": 312, "disagree": 15, "too_close_to_tell": 24}, "mean_difference": 0.0349, "mean_absolute_difference_as_percent_of_the_mean_size": 5.9, "mean_absolute_difference_in_changes_between_members_as_percent_of_their_mean_size": 23.7}, "RPBE against r²SCAN+rVV10": {"on_each_member's_sign": {"agree": 27, "disagree": 0}, "on_each_pair's_order": {"agree": 311, "disagree": 11, "too_close_to_tell": 29}, "mean_difference": -0.0529, "mean_absolute_difference_as_percent_of_the_mean_size": 7.8, "mean_absolute_difference_in_changes_between_members_as_percent_of_their_mean_size": 17.7}}}, {"quantity": "Ehrlich–Schwoebel barrier, by a hop, in eV", "methods_and_checks": ["Plane-wave PAW in the DFT code. Sites and paths were searched on a learned potential that was corrected to each member's first method, and were converged in every semilocal one, while any hybrid's values are single points. The steps lie only four to six rows apart, and wider terraces weren't tried. That, the slab's thinness and its k-mesh can each move a small value by a large part of itself. An Ehrlich–Schwoebel barrier is the descent's saddle less that of the terrace's hop. Against 5 measured barriers along steps, r²SCAN+rVV10's median error is 35% (0.27 eV), and against 10 measured Ehrlich–Schwoebel barriers it is 0.15 eV (120% of their mean size), with 0.68 eV the worst. PBEsol's are 39% and 136%, and RPBE's 30% and 98%. Always guessing the median measured value would err by 18% and 0.05 eV (44%), so both miss our marks. It was noticed afterwards that one measured descent probably counts from a trap at the step's brink. Counted so, r²SCAN+rVV10's median error falls to 0.10 eV (85%), which still misses. Real steps have kinks, at which descent can be easier."], "members": [{"member": "Mg", "r²SCAN+rVV10": 0.217, "PBEsol": 0.182, "RPBE": 0.145}, {"member": "Al", "r²SCAN+rVV10": 0.02, "PBEsol": 0.003, "RPBE": -0.015}, {"member": "Ti", "r²SCAN+rVV10": 0.525, "RPBE": 0.437}, {"member": "Cr", "r²SCAN+rVV10": 0.265, "PBEsol": 0.203, "RPBE": 0.166}, {"member": "Mn", "r²SCAN+rVV10": 0.202, "PBEsol": 0.19, "RPBE": 0.129}, {"member": "Fe", "r²SCAN+rVV10": 0.253, "PBEsol": 0.166, "RPBE": 0.122}, {"member": "Co", "r²SCAN+rVV10": 0.1, "PBEsol": 0.053, "RPBE": -0.015}, {"member": "Ni", "note": "Its own record lists a doubt.", "r²SCAN+rVV10": 0.123, "PBEsol": 0.119, "RPBE": 0.04}, {"member": "Cu", "r²SCAN+rVV10": 0.083, "PBEsol": 0.045, "RPBE": -0.018}, {"member": "Zn", "r²SCAN+rVV10": -0.048, "PBEsol": -0.088, "RPBE": -0.116}, {"member": "Zr", "r²SCAN+rVV10": 0.66, "PBEsol": 0.613, "RPBE": 0.562}, {"member": "Nb", "r²SCAN+rVV10": 0.643, "PBEsol": 0.604, "RPBE": 0.552}, {"member": "Mo", "r²SCAN+rVV10": 0.195, "PBEsol": 0.32, "RPBE": 0.207}, {"member": "Ru", "note": "Its own record lists a doubt.", "r²SCAN+rVV10": 0.153, "PBEsol": 0.079, "RPBE": 0.015}, {"member": "Rh", "r²SCAN+rVV10": 0.077, "PBEsol": 0.076, "RPBE": 0.002}, {"member": "Pd", "r²SCAN+rVV10": 0.229, "PBEsol": 0.178, "RPBE": 0.095}, {"member": "Ag", "r²SCAN+rVV10": 0.096, "PBEsol": 0.038, "RPBE": -0.026}, {"member": "In", "r²SCAN+rVV10": 0.009, "PBEsol": -0.032, "RPBE": -0.022}, {"member": "Sn", "r²SCAN+rVV10": 0.043, "PBEsol": 0.006, "RPBE": 0.012}, {"member": "Sb", "r²SCAN+rVV10": -0.13, "PBEsol": -0.136, "RPBE": -0.183}, {"member": "Hf", "r²SCAN+rVV10": 0.73, "PBEsol": 0.641, "RPBE": 0.594}, {"member": "Ta", "r²SCAN+rVV10": 0.741, "PBEsol": 0.693, "RPBE": 0.627}, {"member": "W", "r²SCAN+rVV10": 0.356, "PBEsol": 0.425, "RPBE": 0.317}, {"member": "Ir", "r²SCAN+rVV10": -0.241, "PBEsol": -0.272, "RPBE": -0.344}, {"member": "Pt", "r²SCAN+rVV10": -0.122, "PBEsol": -0.154, "RPBE": -0.233}, {"member": "Au", "r²SCAN+rVV10": -0.166, "PBEsol": -0.206, "RPBE": -0.257}, {"member": "Bi", "r²SCAN+rVV10": -0.073, "PBEsol": -0.086, "RPBE": -0.139}], "agreement": {"margin": 0.02, "all methods": {"on_each_member's_sign": {"agree": 19, "disagree": 1, "too_close_to_tell": 7}, "on_each_pair's_order": {"agree": 312, "disagree": 12, "too_close_to_tell": 27}}, "RPBE against r²SCAN+rVV10": {"on_each_member's_sign": {"agree": 19, "disagree": 1, "too_close_to_tell": 7}, "on_each_pair's_order": {"agree": 316, "disagree": 10, "too_close_to_tell": 25}, "mean_difference": -0.0847, "mean_absolute_difference_as_percent_of_the_mean_size": 35.5, "mean_absolute_difference_in_changes_between_members_as_percent_of_their_mean_size": 14.0}, "PBEsol against r²SCAN+rVV10": {"on_each_member's_sign": {"agree": 23, "disagree": 0, "too_close_to_tell": 3}, "on_each_pair's_order": {"agree": 298, "disagree": 7, "too_close_to_tell": 20}, "mean_difference": -0.029, "mean_absolute_difference_as_percent_of_the_mean_size": 19.1, "mean_absolute_difference_in_changes_between_members_as_percent_of_their_mean_size": 14.5}}}, {"quantity": "energy at the step's foot, from the terrace, in eV", "methods_and_checks": ["Plane-wave PAW in the DFT code. Sites and paths were searched on a learned potential that was corrected to each member's first method, and were converged in every semilocal one, while any hybrid's values are single points. The steps lie only four to six rows apart, and wider terraces weren't tried. That, the slab's thinness and its k-mesh can each move a small value by a large part of itself. It is negative where the step's foot binds the adatom more strongly than the terrace does. It wasn't checked against measurements."], "members": [{"member": "Mg", "r²SCAN+rVV10": -1.141, "PBEsol": -1.111, "RPBE": -1.007}, {"member": "Al", "r²SCAN+rVV10": -1.469, "PBEsol": -1.464, "RPBE": -1.286}, {"member": "Ti", "r²SCAN+rVV10": -1.24, "PBEsol": -1.214, "RPBE": -1.058}, {"member": "Cr", "r²SCAN+rVV10": -1.198, "PBEsol": -1.276, "RPBE": -1.072}, {"member": "Mn", "r²SCAN+rVV10": -1.155, "PBEsol": -1.17, "RPBE": -0.977}, {"member": "Fe", "r²SCAN+rVV10": -1.214, "PBEsol": -1.231, "RPBE": -1.033}, {"member": "Co", "r²SCAN+rVV10": -1.228, "PBEsol": -1.226, "RPBE": -1.055}, {"member": "Ni", "note": "Its own record lists a doubt.", "r²SCAN+rVV10": -1.17, "PBEsol": -1.158, "RPBE": -0.94}, {"member": "Cu", "r²SCAN+rVV10": -0.995, "PBEsol": -0.991, "RPBE": -0.778}, {"member": "Zn", "r²SCAN+rVV10": -1.158, "PBEsol": -1.123, "RPBE": -0.914}, {"member": "Zr", "r²SCAN+rVV10": -1.448, "PBEsol": -1.425, "RPBE": -1.232}, {"member": "Nb", "r²SCAN+rVV10": -1.529, "PBEsol": -1.517, "RPBE": -1.288}, {"member": "Mo", "r²SCAN+rVV10": -1.575, "PBEsol": -1.569, "RPBE": -1.31}, {"member": "Ru", "note": "Its own record lists a doubt.", "r²SCAN+rVV10": -1.497, "PBEsol": -1.579, "RPBE": -1.306}, {"member": "Rh", "r²SCAN+rVV10": -1.493, "PBEsol": -1.513, "RPBE": -1.234}, {"member": "Pd", "r²SCAN+rVV10": -1.002, "PBEsol": -1.051, "RPBE": -0.776}, {"member": "Ag", "r²SCAN+rVV10": -0.768, "PBEsol": -0.782, "RPBE": -0.544}, {"member": "In", "r²SCAN+rVV10": -1.216, "PBEsol": -1.19, "RPBE": -0.893}, {"member": "Sn", "r²SCAN+rVV10": -1.183, "PBEsol": -1.188, "RPBE": -0.942}, {"member": "Sb", "r²SCAN+rVV10": -1.064, "PBEsol": -1.098, "RPBE": -0.875}, {"member": "Hf", "r²SCAN+rVV10": -1.529, "PBEsol": -1.479, "RPBE": -1.289}, {"member": "Ta", "r²SCAN+rVV10": -1.636, "PBEsol": -1.601, "RPBE": -1.373}, {"member": "W", "r²SCAN+rVV10": -1.712, "PBEsol": -1.692, "RPBE": -1.426}, {"member": "Ir", "r²SCAN+rVV10": -1.717, "PBEsol": -1.745, "RPBE": -1.428}, {"member": "Pt", "r²SCAN+rVV10": -1.314, "PBEsol": -1.367, "RPBE": -1.041}, {"member": "Au", "r²SCAN+rVV10": -0.873, "PBEsol": -0.913, "RPBE": -0.617}, {"member": "Bi", "r²SCAN+rVV10": -1.041, "PBEsol": -1.07, "RPBE": -0.86}], "agreement": {"margin": 0.02, "all methods": {"on_each_member's_sign": {"agree": 27, "disagree": 0}, "on_each_pair's_order": {"agree": 305, "disagree": 16, "too_close_to_tell": 30}}, "PBEsol against r²SCAN+rVV10": {"on_each_member's_sign": {"agree": 27, "disagree": 0}, "on_each_pair's_order": {"agree": 320, "disagree": 5, "too_close_to_tell": 26}, "mean_difference": -0.00659, "mean_absolute_difference_as_percent_of_the_mean_size": 2.2, "mean_absolute_difference_in_changes_between_members_as_percent_of_their_mean_size": 13.6}, "RPBE against r²SCAN+rVV10": {"on_each_member's_sign": {"agree": 27, "disagree": 0}, "on_each_pair's_order": {"agree": 310, "disagree": 10, "too_close_to_tell": 31}, "mean_difference": 0.223, "mean_absolute_difference_as_percent_of_the_mean_size": 17.4, "mean_absolute_difference_in_changes_between_members_as_percent_of_their_mean_size": 18.8}}}, {"quantity": "adsorption energy at the step's foot, in eV", "methods_and_checks": ["Plane-wave PAW in the DFT code. Sites and paths were searched on a learned potential that was corrected to each member's first method, and were converged in every semilocal one, while any hybrid's values are single points. The steps lie only four to six rows apart, and wider terraces weren't tried. That, the slab's thinness and its k-mesh can each move a small value by a large part of itself. An adsorption energy is from the clean slab and the free atom, and is negative where the atom binds. Against 26 measured adsorption energies of metal atoms, nearly all on metals, r²SCAN+rVV10's median error is 26% (0.53 eV; always guessing the measured median gives 15%), and it binds too strongly in 21. That misses our mark of 10%."], "members": [{"member": "Mg", "r²SCAN+rVV10": -4.187, "PBEsol": -3.956, "RPBE": -3.249}, {"member": "Al", "r²SCAN+rVV10": -6.273, "PBEsol": -6.193, "RPBE": -5.269}, {"member": "Ti", "r²SCAN+rVV10": -7.752, "PBEsol": -8.457, "RPBE": -7.232}, {"member": "Cr", "r²SCAN+rVV10": -4.715, "PBEsol": -5.127, "RPBE": -4.102}, {"member": "Mn", "r²SCAN+rVV10": -5.138, "PBEsol": -5.376, "RPBE": -4.294}, {"member": "Fe", "r²SCAN+rVV10": -5.775, "PBEsol": -6.15, "RPBE": -4.865}, {"member": "Co", "r²SCAN+rVV10": -5.321, "PBEsol": -5.882, "RPBE": -4.504}, {"member": "Ni", "note": "Its own record lists a doubt.", "r²SCAN+rVV10": -5.232, "PBEsol": -5.747, "RPBE": -4.445}, {"member": "Cu", "r²SCAN+rVV10": -4.67, "PBEsol": -4.574, "RPBE": -3.541}, {"member": "Zn", "r²SCAN+rVV10": -3.264, "PBEsol": -3.072, "RPBE": -2.123}, {"member": "Zr", "r²SCAN+rVV10": -9.275, "PBEsol": -9.811, "RPBE": -8.443}, {"member": "Nb", "r²SCAN+rVV10": -8.705, "PBEsol": -9.368, "RPBE": -7.955}, {"member": "Mo", "r²SCAN+rVV10": -6.512, "PBEsol": -7.492, "RPBE": -6.001}, {"member": "Ru", "note": "Its own record lists a doubt.", "r²SCAN+rVV10": -6.487, "PBEsol": -7.3, "RPBE": -5.65}, {"member": "Rh", "r²SCAN+rVV10": -5.982, "PBEsol": -6.755, "RPBE": -5.189}, {"member": "Pd", "r²SCAN+rVV10": -5.018, "PBEsol": -4.996, "RPBE": -3.711}, {"member": "Ag", "r²SCAN+rVV10": -3.751, "PBEsol": -3.643, "RPBE": -2.606}, {"member": "In", "r²SCAN+rVV10": -4.91, "PBEsol": -4.799, "RPBE": -3.743}, {"member": "Sn", "r²SCAN+rVV10": -6.176, "PBEsol": -6.182, "RPBE": -5.054}, {"member": "Sb", "r²SCAN+rVV10": -5.9, "PBEsol": -6.07, "RPBE": -4.879}, {"member": "Hf", "r²SCAN+rVV10": -9.753, "PBEsol": -9.886, "RPBE": -8.482}, {"member": "Ta", "r²SCAN+rVV10": -10.056, "PBEsol": -10.466, "RPBE": -8.905}, {"member": "W", "r²SCAN+rVV10": -8.473, "PBEsol": -9.181, "RPBE": -7.657}, {"member": "Ir", "r²SCAN+rVV10": -7.162, "PBEsol": -7.881, "RPBE": -6.171}, {"member": "Pt", "r²SCAN+rVV10": -6.479, "PBEsol": -6.727, "RPBE": -5.252}, {"member": "Au", "r²SCAN+rVV10": -4.33, "PBEsol": -4.257, "RPBE": -3.039}, {"member": "Bi", "r²SCAN+rVV10": -5.456, "PBEsol": -5.694, "RPBE": -4.526}], "agreement": {"margin": 0.02, "all methods": {"on_each_member's_sign": {"agree": 27, "disagree": 0}, "on_each_pair's_order": {"agree": 338, "disagree": 10, "too_close_to_tell": 3}}, "PBEsol against r²SCAN+rVV10": {"on_each_member's_sign": {"agree": 27, "disagree": 0}, "on_each_pair's_order": {"agree": 341, "disagree": 8, "too_close_to_tell": 2}, "mean_difference": -0.307, "mean_absolute_difference_as_percent_of_the_mean_size": 6.1, "mean_absolute_difference_in_changes_between_members_as_percent_of_their_mean_size": 20.4}, "RPBE against r²SCAN+rVV10": {"on_each_member's_sign": {"agree": 27, "disagree": 0}, "on_each_pair's_order": {"agree": 343, "disagree": 5, "too_close_to_tell": 3}, "mean_difference": 0.958, "mean_absolute_difference_as_percent_of_the_mean_size": 15.5, "mean_absolute_difference_in_changes_between_members_as_percent_of_their_mean_size": 12.7}}}, {"quantity": "Ehrlich–Schwoebel barrier, by exchange, in eV", "methods_and_checks": ["Plane-wave PAW in the DFT code. Sites and paths were searched on a learned potential that was corrected to each member's first method, and were converged in every semilocal one, while any hybrid's values are single points. The steps lie only four to six rows apart, and wider terraces weren't tried. That, the slab's thinness and its k-mesh can each move a small value by a large part of itself. An Ehrlich–Schwoebel barrier is the descent's saddle less that of the terrace's hop. Against 5 measured barriers along steps, r²SCAN+rVV10's median error is 35% (0.27 eV), and against 10 measured Ehrlich–Schwoebel barriers it is 0.15 eV (120% of their mean size), with 0.68 eV the worst. PBEsol's are 39% and 136%, and RPBE's 30% and 98%. Always guessing the median measured value would err by 18% and 0.05 eV (44%), so both miss our marks. It was noticed afterwards that one measured descent probably counts from a trap at the step's brink. Counted so, r²SCAN+rVV10's median error falls to 0.10 eV (85%), which still misses. Real steps have kinks, at which descent can be easier."], "members": [{"member": "Al", "r²SCAN+rVV10": 0.414, "PBEsol": 0.483, "RPBE": 0.331}, {"member": "Ti", "r²SCAN+rVV10": 0.599, "PBEsol": 0.614, "RPBE": 0.506}, {"member": "Cr", "r²SCAN+rVV10": 0.843, "PBEsol": 0.525, "RPBE": 0.562}, {"member": "Fe", "r²SCAN+rVV10": 0.651, "PBEsol": 0.619, "RPBE": 0.559}, {"member": "Co", "r²SCAN+rVV10": 0.647, "PBEsol": 0.55, "RPBE": 0.507}, {"member": "Ni", "note": "Its own record lists a doubt.", "r²SCAN+rVV10": 0.66, "PBEsol": 0.758, "RPBE": 0.668}, {"member": "Zr", "r²SCAN+rVV10": 0.63, "PBEsol": 0.616, "RPBE": 0.514}, {"member": "Nb", "r²SCAN+rVV10": 0.199, "PBEsol": 0.194, "RPBE": 0.141}, {"member": "Mo", "r²SCAN+rVV10": -0.101, "PBEsol": -0.083, "RPBE": -0.115}, {"member": "Ru", "note": "Its own record lists a doubt.", "r²SCAN+rVV10": 0.161, "PBEsol": -0.037, "RPBE": 0.003}, {"member": "Rh", "r²SCAN+rVV10": 0.284, "PBEsol": 0.313, "RPBE": 0.28}, {"member": "Hf", "r²SCAN+rVV10": 0.504, "PBEsol": 0.516, "RPBE": 0.414}, {"member": "Ta", "r²SCAN+rVV10": 0.091, "PBEsol": 0.098, "RPBE": 0.047}, {"member": "W", "r²SCAN+rVV10": -0.207, "PBEsol": -0.205, "RPBE": -0.219}, {"member": "Ir", "r²SCAN+rVV10": -0.332, "PBEsol": -0.338, "RPBE": -0.33}, {"member": "Pt", "r²SCAN+rVV10": 0.232, "PBEsol": 0.276, "RPBE": 0.268}], "agreement": {"margin": 0.02, "all methods": {"on_each_member's_sign": {"agree": 15, "disagree": 1}, "on_each_pair's_order": {"agree": 104, "disagree": 7, "too_close_to_tell": 9}}, "PBEsol against r²SCAN+rVV10": {"on_each_member's_sign": {"agree": 15, "disagree": 1}, "on_each_pair's_order": {"agree": 105, "disagree": 7, "too_close_to_tell": 8}, "mean_difference": -0.0235, "mean_absolute_difference_as_percent_of_the_mean_size": 14.7, "mean_absolute_difference_in_changes_between_members_as_percent_of_their_mean_size": 25.2}, "RPBE against r²SCAN+rVV10": {"on_each_member's_sign": {"agree": 15, "disagree": 0, "too_close_to_tell": 1}, "on_each_pair's_order": {"agree": 110, "disagree": 2, "too_close_to_tell": 8}, "mean_difference": -0.0712, "mean_absolute_difference_as_percent_of_the_mean_size": 18.8, "mean_absolute_difference_in_changes_between_members_as_percent_of_their_mean_size": 21.9}}}]}